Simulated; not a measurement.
{"formula": "MnPdZn2", "space_group": "Fm-3m", "property": "magnetocrystalline anisotropy and orbital moments", "method": {"name": "r²SCAN with spin–orbit coupling, by second variation with a local stand-in for r²SCAN's exchange–correlation kernel in the spins' response", "program": "dft", "known_error": "We haven't tested its orbital moments against measurements."}, "notes": ["Orbital moments are means over a site's atoms, within atomic spheres, in second variation, and positive where parallel to the atom's spin.", "The finest k-mesh has 729 points, with 44 empty bands and a smearing of 0.1 eV.", "The remaining notes are on the crystal's structure and ground state.", "r²SCAN can give a metal moments that are too large, or that the real one lacks, and can choose the wrong order."], "values": {"anisotropy_constant_MJ_per_m3": null, "spin_magnetisation_T": 0.81, "orbital_moments_μB": {"spins along a": {"Mn": 0.007, "Pd": 0.011}}}, "structure": {"cell": {"a": 6.077}, "sites": [["Mn", "4a", 0, 0, 0], ["Pd", "4b", 0.5, 0.5, 0.5], ["Zn", "8c", 0.25, 0.25, 0.25]], "relaxed_in": "r²SCAN", "starting_structure": "a calculated one from the Open Quantum Materials Database"}, "ground_state": {"method": "r²SCAN", "program": "dft", "energy_above_hull_meV_per_atom": 5, "magnetic_order": "ferromagnetic"}, "notes_on_the_results": {"notes": ["Spin–orbit coupling is added to the collinear state by second variation. In r²SCAN the spin moments within atomic spheres are Mn 3.89, Pd 0.10, Zn −0.04 μB.", "The crystal and its order are cubic, so to second order in the coupling no direction is favoured. The fourth-order constant that is left isn't calculated. In a metal it is usually some hundredths of a MJ/m³, but can be much more where an atom has a large orbital moment."]}, "run_times": {"this_property": ["r²SCAN single point with force-theorem magnetic anisotropy (4 atoms, 9×9×9 k-mesh, spin-polarised): 13 s on 4 vCPUs (Intel Xeon)."]}}